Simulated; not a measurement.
{"formula": "K3AmF8", "space_group": "I4/mmm", "property": "relaxed structure and formation energy", "method": {"name": "r²SCAN", "program": "dft", "known_error": "On compounds of Pa to Cm in our tests, with or without rVV10, it missed over 50 measured formation enthalpies by 0.07 to 0.08 eV per atom and 147 volumes by 2.2% on average."}, "notes": ["DFT took every step of the relaxation. No distortion of lower symmetry was looked for, except any that an order of spins or orbitals brings, so the crystal may be unstable against one.", "The values with spin–orbit coupling rest on a further run, with no atom moved and the spins started along c. All the others leave it out. With Pa to Cm we haven't tested the coupling's effect on the formation energy against measurement, and it can differ much between functionals and between programs.", "The hull is built from a list of measured and predicted phases of these elements, in the same method. Most of those were relaxed by a learned potential and then loosely by DFT, which in a few left the potential's cell as it was.", "In our tests the cohesive energies of Th to Cm missed by up to 1 eV per atom.", "The density takes Am's mass number as 243.", "A label such as K1 counts that element's sites, in the structure's order.", "The formation energy is relative to bcc K, distorted double hcp Am (antiferromagnetic in r²SCAN, unlike the real metal) and F₂ molecules.", "Our list of phases has no other structure of this formula, so none was compared.", "Nearly all the compounds of Am from which the hull is built are copies of like elements' compounds, so a missing competing phase is likelier than usual.", "A partly filled 5f shell has several states in r²SCAN, and a calculation can end in one that is up to 0.1 eV per atom above the lowest, with another gap and another ranking of the magnetic orders. In our tests against measurement, r²SCAN bound trivalent americium too weakly, by about 0.8 eV for each Am atom, and tetravalent by 0.4. So it can make americium divalent where it really isn't.", "The moments on americium are the spins alone, without the orbital moment, which opposes the spin and is usually as large or larger. The real moments on americium, and their order, may be quite different, or they may vanish.", "Americium has no stable isotope, so this crystal is radioactive.", "r²SCAN can choose the wrong magnetic order, or give one to a crystal that really has none."], "caution": "Some of these results are doubtful; see the notes after them.", "values": {"formation_energy_eV_per_atom": -3.139, "energy_above_hull_meV_per_atom": 0, "cohesive_energy_eV_per_atom": 4.13, "band_gap_eV": 0.95, "gap_is_direct": false, "least_direct_gap_eV": 0.99, "density_g_per_cm3": 4.2, "volume_Å3_per_atom": 16.88, "magnetic_order": "ferromagnetic", "kind_of_order_is_decided_in_this_method": false, "net_moment_μB_per_formula_unit": 4.0, "formation_energy_with_spin_orbit_eV_per_atom": -3.192, "band_gap_with_spin_orbit_eV": 0.91, "dimensions_of_bonding": 3, "is_polar": false, "nearest_neighbours_Å": {"Am–F": 2.18, "K–F": 2.68}, "neighbours": {"K1": "8 F at 2.70 Å [distorted KF₈ cube]", "K2": "8 F at 2.68 Å [distorted KF₈ cube]", "Am": "8 F at 2.18 Å [AmF₈ cube]", "F": "1 Am at 2.18 Å and 3 K (2 at 2.68 and 1 at 2.70 Å)"}, "lowest_mixture_of_other_formulas": [{"formula": "K2AmF7", "space_group": "C2/c", "share_of_atoms": 0.833, "formation_energy_eV_per_atom": -3.12, "structure_is_by_analogy": true}, {"formula": "KF", "space_group": "Fm-3m", "share_of_atoms": 0.167, "formation_energy_eV_per_atom": -2.929, "structure_is_from": "the Materials Project"}], "energy_above_that_mixture_meV_per_atom": -51}, "structure": {"cell": {"a": 5.861, "c": 11.793}, "sites": [["K", "2a", 0, 0, 0], ["K", "4d", 0, 0.5, 0.25], ["Am", "2b", 0, 0, 0.5], ["F", "16m", 0.213, 0.213, 0.3912]], "relaxed_in": "r²SCAN", "before_relaxation": {"source": "a guess, made by putting other elements into another crystal's structure, with its cell estimated from like compounds, by learned potentials and a fit to DFT's volumes", "left_out_as_compressed": true, "compared_with": "the relaxed cell, which is over 3% larger"}}, "notes_on_the_results": {"notes": ["Another state ties with parallel spins, which are shown by convention.", "The lowest orders that were compared lie within 1 meV per magnetic atom of each other, so in this method the crystal would order only below about 10 K, if at all, unless other pairs of spins couple more strongly.", "The relaxed crystal is itself among the listed phases, one built by analogy with a form of K₃PuF₈.", "The magnetic order is undecided, since the lowest states are too close to rank with confidence.", "The gap depends on the order: in r²SCAN and on the same k-points, another state, with opposed spins and no net moment, has a gap that is 0.05 eV wider.", "The band gap is indirect, from Γ to the zone-boundary point k = (0.5, 0, 0.5). Both edges of the gap belong to the majority spin. The least direct gap within one spin lies at a point near k = (0.37, 0, 0). r²SCAN puts the filled 5f levels of americium too high and the empty ones too low, so the real gap may be much wider than r²SCAN's, as it was by 1.5 to 2 eV in our tests of three dioxides. Here k is in the reciprocal axes of the conventional cell."]}, "run_times": {"relaxation_and_ground_state": ["r²SCAN single point, 6 runs (spin-polarised): from 11 s (12 atoms, 5×5×5 k-mesh, light settings) to 31 s (12 atoms, 75 k-points) on 4 vCPUs, summing to 2.1 min.", "r²SCAN single point, 7 runs (spin-polarised): from 9 s to 42 s (both of those: 24 atoms, 64 k-points, light settings) on 16 vCPUs, summing to 2.4 min.", "r²SCAN relaxation (12 atoms, 5×5×5 k-mesh, spin-polarised, 7 steps): 32 s on 16 vCPUs (AMD EPYC).", "r²SCAN single point with band energies, 2 runs (12 atoms, 256 k-points, spin-polarised): 11 s (bands at 21 k-points) and 12 s (bands at 71 k-points) on 16 vCPUs (AMD EPYC).", "r²SCAN single point with band energies (12 atoms, 75 k-points, bands at 15 k-points, spin-polarised): 15 s on 4 vCPUs (AMD EPYC).", "r²SCAN+SOC single point with band energies (12 atoms, 75 k-points, bands at 15 k-points): 63 s on 16 vCPUs (Intel Xeon).", "Together these used 79 vCPU-minutes."]}}